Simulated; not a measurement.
{"formula": "Hf8C4N", "space_group": "R-3m", "property": "surface energy and work function", "of": {"face": "(1 0 -1 1)", "termination": "half a plane of C, with 4 Hf at 1.35 Å beneath it as cut"}, "method": {"name": "r²SCAN on a slab", "program": "dft", "known_error": "In our r²SCAN tests, work functions were 0.2 eV too low on average and up to 0.7 (37 faces of 16 crystals), and five elements' mean surface energies within 21% of measurement; compounds' are untested."}, "notes": ["The surface stress is rough: in our test on one face of a metal, it went from 0.8 to 1.9 N/m with the mesh and the thickness.", "The cut leaves half of one plane on each side, and a face that ends in a whole plane can have very different values.", "The cut breaks 32.8 Hf–Hf (3.18 to 3.37 Å) and 16.4 Hf–C (2.26 to 2.31 Å) bonds per nm², for the two new faces together.", "The slab is bare and stoichiometric. A learned potential (PET-OMat) chose its cut and starting positions, from which r²SCAN relaxed it. A reconstruction may have been missed, and no other thickness was tried.", "The values leave out spin–orbit coupling."], "values": {"surface_energy_J_per_m2": 2.95, "work_function_eV": 4.89, "tensile_surface_stress_averaged_over_directions_N_per_m": 1.2, "outer_atoms_move_out_from_slab_middle_A": {"C": -0.29}}, "structure": {"cell": {"a": 6.535, "c": 15.81}, "sites": [["Hf", "6c", 0, 0, 0.2549], ["Hf", "18h", 0.163, 0.837, 0.5866], ["C", "3a", 0, 0, 0], ["C", "9e", 0.5, 0, 0], ["N", "3b", 0, 0, 0.5]], "relaxed_in": "r²SCAN", "starting_structure": "a calculated one from the Alexandria database", "slab": {"atoms": 52, "thickness_A": 10.7, "surface_cell": {"a": 6.54, "b": 11.2, "gamma": 90.0}}}, "ground_state": {"method": "r²SCAN", "program": "dft", "energy_above_hull_meV_per_atom": 10, "magnetic_order": "none"}, "notes_on_the_results": {"notes": ["Another cut of this face gives 3.24 J/m², as the mean of its two sides."]}, "run_times": {"this_property": ["The learned potential PET-OMat, first guess at the structure, which DFT may not use (13 atoms): 7 s on 4 vCPUs (Intel Xeon).", "The learned potential PET-OMat, screening and relaxations of candidate slabs, 3 runs (at most 112 atoms): from 41 s (1 face) to 2.6 min (12 faces) on 16 vCPUs (Intel Xeon), summing to 4.0 min.", "r²SCAN relaxation in a fixed cell, 5 runs (cell with vacuum): from 25 s (26 atoms, 36 k-points, 5 steps) to 2.9 min (52 atoms, 24 k-points, 6 steps) on 16 vCPUs, summing to 7.1 min.", "r²SCAN single point, 10 runs: from 18 s (13 atoms, 1,053 k-points) to 2.5 min (39 atoms, 81 k-points, cell with vacuum) on 16 vCPUs, summing to 14 min.", "Together these used 6.6 vCPU-hours.", "These runs were for 5 cuts of its faces together."]}}